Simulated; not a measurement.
{"formula": "Y3BiSb2", "space_group": "Immm", "property": "electric field gradients and quadrupole couplings", "method": {"name": "r²SCAN+rVV10", "program": "dft", "known_error": "In our tests on 74 crystals, 83 quadrupole couplings of various elements lay typically 10% from the measured ones, and within 25% four times in five, though small ones can be far off."}, "notes": ["The gradients are for atoms at rest. Vzz is the tensor's principal value of largest size. A coupling is the size of eQVzz/h, for the isotope's tabulated quadrupole moment Q (Stone, IAEA, INDC(NDS)-0833, 2021, and for Bi arXiv:2503.19488). A site's number counts its element's sites in the structure's order. The gradients are calculated with harder PAW data than usual, which can change the gradients at elements other than Bi by about a tenth.", "Spin–orbit coupling is left out, which can move the gradients at and beside Bi and Sb. In our tests it moved some heavy elements' by next to nothing, and Bi's in Bi₂Se₃ by over half."], "caution": "Some of these results are doubtful; see the notes after them.", "values": {"sites": {"Y1": {"Vzz_1e21_V_per_m2": 0.31, "asymmetry": 0.08}, "Y2": {"Vzz_1e21_V_per_m2": -0.1, "asymmetry": 0.09}, "Bi": {"Vzz_1e21_V_per_m2": -2.16, "asymmetry": 0.14, "Vzz_axis": "along b (towards a neighbouring Y)", "isotope": "209Bi", "quadrupole_coupling_size_MHz": 22.0, "highest_NQR_line_MHz": 3.67}, "Sb": {"Vzz_1e21_V_per_m2": 0.59, "asymmetry": 0.36, "isotope": "121Sb", "quadrupole_coupling_size_MHz": 7.8, "highest_NQR_line_MHz": 2.28}}}, "structure": {"cell": {"a": 4.396, "b": 6.221, "c": 13.197}, "sites": [["Y", "2a", 0, 0, 0], ["Y", "4i", 0, 0, 0.3301], ["Bi", "2d", 0.5, 0, 0.5], ["Sb", "4j", 0.5, 0, 0.1657]], "relaxed_in": "r²SCAN+rVV10", "starting_structure": "a calculated one from the Alexandria database"}, "ground_state": {"method": "r²SCAN+rVV10", "program": "dft", "energy_above_hull_meV_per_atom": 1, "magnetic_order": "none"}, "notes_on_the_results": {"notes": ["At Bi, a coarser mesh of k-points changes the gradient by 7%.", "By Löwdin's projections, Bi's p orbital along the axis of Vzz holds 1.32 electrons, and the two across it 1.32 each on average. These counts move charge from anions to cations, so they compare only between sites with like neighbours, and to about 0.03 electron. In our tests an imbalance of under 0.2 electron followed the gradient poorly.", "At Y1, Y2 and Sb, a coarser mesh of k-points may change the gradient by up to a quarter, or by 0.04 × 10²¹ V/m² where it is small."]}, "run_times": {"this_property": ["r²SCAN+rVV10 single point with electric field gradients, 2 runs (6 atoms, 800 eV cutoff): 33 s (1,080 k-points) and 67 s (2,560 k-points) on 16 vCPUs (Intel Xeon).", "r²SCAN+rVV10 single point (6 atoms, 480 k-points): 43 s on 4 vCPUs (Intel Xeon).", "Together these used 30 vCPU-minutes."]}}